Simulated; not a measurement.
{"material": "amorphous Sn₅₂In₃₈Zn₁₀ oxide", "nominal_atomic_percent": {"In": 14.02, "O": 63.1, "Sn": 19.19, "Zn": 3.69}, "how_its_cells_were_made": "The learned potential PET-MAD-S 1.6 cooled 6 melts of about 99 atoms (starting temperature 3400 to 3900 K) at 75 to 260 K/ps, with its pressure corrected to DFT's, to 45% of their starting temperature, and then to 300 K in a few ps. VASP, in r²SCAN+rVV10 without spin, then relaxed each glass's atoms and volume at 0 K. Springs kept the hot anions from pairing. So fast a quench leaves more disorder than a real glass has, and the composition may really crystallise or unmix.", "cell": "Number 4 of 6. One cell's values scatter about the glass's.", "atoms_in_the_cell": {"In": 14, "O": 63, "Sn": 19, "Zn": 4}, "structure": {"method": "A learned potential's quench, last relaxed in r²SCAN+rVV10 by our DFT code.", "cubic_cell_side_angstrom": 10.883, "positions_angstrom": {"In": [[2.64, 6.1, 8.94], [6.04, 0.64, 2.45], [8.84, 9.79, 0.35], [10.07, 7.89, 2.91], [5.93, 3.9, 4.03], [6.87, 10.46, 5.65], [1.79, 10.14, 2.92], [2.89, 9.98, 8.27], [0.94, 2.51, 3.12], [1.38, 0.36, 0.05], [10.09, 10.14, 5.33], [9.83, 4.94, 4.29], [2.57, 4.55, 5.93], [5.38, 0.49, 10.1]], "O": [[0.92, 6.57, 9.97], [7.0, 7.43, 8.43], [7.19, 3.21, 5.55], [5.86, 7.62, 0.19], [8.1, 6.85, 6.15], [2.15, 1.18, 1.98], [10.65, 6.72, 4.64], [3.52, 6.65, 1.3], [1.27, 2.39, 10.29], [0.67, 4.55, 3.06], [10.27, 2.27, 1.56], [3.02, 10.8, 4.63], [10.86, 0.53, 3.63], [0.72, 9.0, 4.26], [3.41, 8.46, 3.32], [9.35, 9.18, 9.25], [7.92, 1.77, 7.62], [9.32, 6.21, 8.56], [1.25, 9.72, 9.47], [5.87, 8.39, 5.79], [6.21, 4.89, 10.45], [5.66, 10.23, 4.01], [3.37, 4.42, 9.9], [3.25, 4.18, 2.1], [6.96, 4.51, 7.84], [2.56, 6.17, 4.61], [1.87, 3.53, 7.7], [8.07, 2.79, 10.37], [4.99, 9.84, 8.55], [4.46, 3.51, 6.07], [2.78, 1.04, 7.25], [10.34, 0.97, 6.79], [0.05, 9.68, 1.09], [6.14, 7.67, 2.71], [8.04, 0.01, 1.93], [4.74, 2.14, 3.65], [8.72, 7.93, 1.25], [10.04, 0.73, 10.0], [5.22, 10.21, 1.06], [8.42, 0.75, 4.85], [8.5, 5.12, 0.63], [6.05, 4.87, 2.15], [8.32, 9.84, 6.95], [5.48, 0.98, 6.33], [9.73, 2.87, 4.1], [3.27, 0.77, 9.95], [0.89, 7.2, 1.89], [5.06, 2.31, 8.85], [2.0, 2.66, 5.03], [7.35, 2.51, 2.67], [10.68, 8.57, 6.76], [7.36, 10.79, 9.92], [5.94, 5.81, 4.98], [8.62, 8.92, 4.21], [5.36, 2.06, 0.84], [1.5, 6.06, 7.09], [9.92, 3.87, 9.04], [2.85, 8.65, 6.44], [4.58, 6.46, 7.88], [3.3, 7.98, 9.65], [2.63, 9.39, 1.06], [10.09, 4.11, 6.27], [8.36, 6.15, 3.27]], "Sn": [[2.17, 5.82, 2.61], [4.17, 9.14, 4.97], [8.96, 7.96, 7.72], [3.76, 1.59, 5.4], [9.07, 1.34, 2.93], [7.27, 6.54, 1.41], [4.47, 8.42, 1.58], [8.8, 0.17, 8.54], [3.0, 2.61, 9.11], [10.15, 2.64, 10.52], [1.23, 7.57, 5.69], [6.3, 6.18, 6.92], [8.14, 4.84, 9.49], [1.28, 8.22, 0.06], [5.25, 7.97, 9.19], [7.22, 7.45, 4.39], [6.11, 2.73, 7.23], [6.87, 3.46, 0.91], [9.02, 2.42, 6.0]], "Zn": [[1.09, 1.94, 6.81], [4.38, 5.03, 0.58], [3.7, 2.35, 1.89], [10.79, 5.09, 7.84]]}}, "density": {"method": "The volume that VASP's r²SCAN+rVV10 gave after the learned potential's quench.", "known_error": "It was 4% from the measured density (root mean square) in 45 oxide glasses and dense films.", "g_per_cm3": 6.61}, "thermal_conductivity": {"method": "Calculated by the harmonic theory of Allen and Feldman, in r²SCAN+rVV10 without spin, by our plane-wave PAW DFT code. That relaxed the cell's atoms again at its volume, to 0.003 eV/Å, and found its force constants by perturbation theory, at 500 eV and Γ. They were interpolated to 4×4×4 wavevectors, with the long-ranged forces of the Born charges. A mode's diffusivity sums its couplings to the others by the heat flux, and we gave that sum's delta function a Gaussian's standard deviation of 1 meV, which is four spacings of the lower half of the modes. The modes have Bose–Einstein statistics, and the structure is frozen at every temperature. Anharmonicity, the long free paths of sound waves, any electrons' heat and a film's interfaces are left out.", "known_error": "It usually reads low, and it failed its check on films. For about 55 bulk oxide glasses at room temperature, it gave a median 0.8 of the measured value, and 0.65 to 1.1 for eight in ten. About a quarter of those were measured as diffusivities, which we multiplied by our own heat capacities. For 19 oxide and nitride films the median was 0.8 too, but that range was 0.5 to 1.6, and it predicted the changes between one laboratory's films no better than assuming none. In–Zn and In–Ga–Zn oxides read 0.45 to 0.75, and no oxide of Hf or Zr could be checked. Other temperatures are nearly unchecked, and the cold values can be much lower still, as Si₃N₄'s was at 100 K.", "at_300_k_w_per_m_k": 0.801, "along_x_y_and_z_at_300_k_w_per_m_k": [0.763, 0.863, 0.776], "by_temperature_w_per_m_k": {"100 K": 0.445, "150 K": 0.587, "200 K": 0.685, "250 K": 0.753, "300 K": 0.801, "400 K": 0.858, "500 K": 0.89, "600 K": 0.908}}, "dielectric_response": {"method": "Perturbation theory in r²SCAN+rVV10 by our DFT code, on a shifted 2×2×2 mesh, with the ions' part from the harmonic modes at Γ. One soft mode can dominate that part in a cell.", "known_error": "These weren't themselves checked against measurements. In 356 oxide cells both constants were a median 2% above those of a method in VASP, whose static constant erred by about 25% against measured oxides. That one was 1.6 to 1.8 times too high for five of nine films with much La or Zr, and only 0.4 to 0.6 of the four highest measured constants, those of Nb₂O₅, SrTa₂O₆, LaLuO₃ and a bismuth borate.", "electronic_dielectric_constant": 4.34, "static_dielectric_constant": 15.2, "mean_born_charges_e": {"In": 3.35, "O": -2.1, "Sn": 4.01, "Zn": 2.22}}, "notes_on_the_results": {"remarks": ["2 of the 6 melts showed Bragg peaks at first, and ended amorphous only when cooled again, faster."]}, "run_times": ["r²SCAN+rVV10 relaxation, perturbation theory with a field and Allen–Feldman sums in our DFT code (100 atoms): 673 s on 16 vCPUs (AMD EPYC)."]}